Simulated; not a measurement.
{"formula": "Ti2FeAl", "space_group": "P4/mmm", "property": "plasma frequency and Fermi velocity", "method": {"name": "r²SCAN", "program": "The DFT code and BoltzTraP2 26.3.1", "known_error": "In our tests on 28 metals, its plasma frequencies missed the measured ones by 13% in the median and were mostly too high, most of all in the magnets Fe and FeSn, at 1.7 and 2.6 times the measured."}, "notes": ["BoltzTraP2 interpolated the bands from 312 irreducible k-points. The sums over the Fermi surface are at 300 K, without spin–orbit coupling. The plasma frequency is Drude's, unscreened. All electrons are taken to have one mean free path λ, which isn't calculated. Correlations that make electrons heavier are left out.", "These are the figures of the magnetic order that is given, and can change much with that order.", "The remaining notes are on the crystal's structure and ground state.", "r²SCAN puts the magnetic metals Cr, Fe and Co too low in energy beside many of their compounds, so one that has been made can seem unstable, most of all where that element is among its competing phases.", "r²SCAN can give a metal moments that are too large, or that the real one lacks, and can choose the wrong order."], "caution": "The crystal's structure or ground state is in some doubt; see the notes after the results.", "structure": {"cell": {"a": 3.118, "c": 6.108}, "sites": [["Ti", "2g", 0, 0, 0.2264], ["Fe", "1c", 0.5, 0.5, 0], ["Al", "1d", 0.5, 0.5, 0.5]], "relaxed_in": "r²SCAN", "starting_structure": "a calculated one from the Alexandria database"}, "values": {"plasma_frequency_eV": 3.46, "rms_fermi_velocity_1e5_m_per_s": 3.25, "resistivity_times_mean_free_path_1e-16_ohm_m2": 14.8, "lowest_plasma_frequency_eV": 2.56, "highest_plasma_frequency_eV": 3.83, "resistivity_times_mean_free_path_along_best_axis_1e-16_ohm_m2": 12.3, "resistivity_times_mean_free_path_along_worst_axis_1e-16_ohm_m2": 24.7, "spin_polarisation_of_current_percent": 10}, "ground_state": {"method": "r²SCAN", "program": "dft", "energy_above_hull_meV_per_atom": 21, "magnetic_order": "ferrimagnetic", "kind_of_order_is_decided_in_this_method": false}, "notes_on_the_results": {"notes": ["The plasma frequency is 3.83 eV in the ab plane and 2.56 along c, with a root mean square of 3.46.", "The resistivity times λ is 12.3 × 10⁻¹⁶ Ω m² in the ab plane and 24.7 along c, with a harmonic mean of 14.8.", "The mean plasma frequency is 2.57 eV for the majority spin and 2.31 eV for the minority spin, which add in squares. In these sums the two spins have 0.25 and 0.39 states per eV and atom, with root-mean-square velocities of 3.84 and 2.79 × 10⁵ m/s. With one relaxation time, the current's spin polarisation is 10%, in favour of the majority spin.", "The remaining notes are on the crystal's structure and ground state.", "The magnetic order is undecided, since the lowest states are too close to rank with confidence."]}, "run_times": {"this_property": ["r²SCAN single point with band energies, 3 runs (4 atoms, 3,600 k-points, spin-polarised): from 6 s (bands at 126 k-points) to 15 s (bands at 312 k-points) on 16 vCPUs (AMD EPYC), summing to 29 s.", "BoltzTraP2, band interpolation and Boltzmann transport, 2 runs (4 atoms): 7 s (8 bands, 312 irreducible k-points) and 8 s (9 bands, 126 irreducible k-points) on 4 vCPUs (Intel Xeon).", "Together these used 8.7 vCPU-minutes."]}}